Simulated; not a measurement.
{"formula": "Ba4Sb6O19", "space_group": "I23", "property": "self-trapping of a carrier as a small polaron", "of": {"carrier": "electron"}, "method": {"name": "r²SCAN supercell at one k-point, searched from several distortions in PBEsol, with the carrier's self-interaction avoided by taking its energy from an orbital of the distorted, neutral cell and its forces from a run with a twentieth of it, and corrected for the cell's size", "program": "VASP 6.6.1, with our DFT code for the permittivities, and pydefect 0.10.1 for the correction", "known_error": "In 34 cases in oxides and halides, of which only three were free holes, it agreed with measurement on whether a carrier traps itself."}, "notes": ["A starting distortion around a single atom was calculated for Sb, and for no other element.", "Only a few of the crystal's bonds and sites were distorted, so a trap elsewhere isn't ruled out.", "The values leave out spin–orbit coupling.", "The remaining notes are on the crystal's structure and ground state.", "The gap in r²SCAN is typically 20 to 30% too narrow, by our tests."], "values": {"trapping_energy_eV": 0.0}, "structure": {"cell": {"a": 9.558}, "sites": [["Ba", "8c", 0.1518, 0.1518, 0.1518], ["Sb", "12e", 0.1596, 0.5, 0], ["O", "2a", 0, 0, 0], ["O", "12d", 0.363, 0, 0], ["O", "24f", 0.0179, 0.2907, 0.6575]], "relaxed_in": "r²SCAN", "starting_structure": "a calculated one from the Alexandria database"}, "ground_state": {"method": "r²SCAN", "program": "our DFT code", "energy_above_hull_meV_per_atom": 0, "magnetic_order": "none"}, "notes_on_the_results": {"notes": ["The supercell has 58 atoms, and its images lie 9.6 Å apart. In that cell, at one k-point, VASP relaxed two starting distortions with PBEsol, in which none bound the electron, and then the likeliest that hadn't stayed localised with r²SCAN. In r²SCAN, at that k-point, the undistorted cell's lowest empty orbital is 55% on O and 43% on Sb, counting only what lies within spheres about the atoms, which would miss much of it if it is s-like.", "No self-trapped electron was found. Held on and around one Sb (one with 6 O neighbours), it costs 0.5 eV more than a free one in PBEsol. From the likeliest other starting structure it spread through the cell in both functionals, even when the forces that it exerts on the atoms were artificially increased. So the trapping energy is given as 0. A large polaron, wider than the cell, isn't ruled out."]}, "run_times": {"this_property": ["Our DFT code, r²SCAN DFPT Γ-point phonons, permittivity and Born charges with their ground state (29 atoms, 32 k-points, 32-point k-mesh for the field's response in a reduced basis): 14 min on 16 vCPUs (Intel Xeon).", "pydefect, finite-size charge corrections, 3 runs: 2 to 6 s each on 4 vCPUs (AMD EPYC), summing to 12 s."]}}